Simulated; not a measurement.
{"formula": "Ba4Mn3ScO12", "space_group": "R-3m", "property": "surface energy and work function", "of": {"face": "(0 0 0 1)", "termination": "half a plane of Sc, with 3 O at 1.18 Å beneath it as cut"}, "method": {"name": "r²SCAN on a slab", "program": "dft", "known_error": "In our r²SCAN tests on four faces of Fe and Ni, work functions were 0.25 to 1.0 eV too low, and Fe's mean surface energy matched measurement; other magnets' are untested."}, "notes": ["The slab was started in the crystal's magnetic order, and no other was tried at the face.", "The surface stress is rough: in our test on one face of a metal, it went from 0.8 to 1.9 N/m with the mesh and the thickness.", "The moments are sizes, for each element's outermost atoms, however deep those lie. Each is within a sphere whose radius is about 0.4 of its atom's shortest bond, so a change in that bond at the face changes the value by that alone.", "The cut leaves half of one plane on each side, and a face that ends in a whole plane can have very different values.", "The cut breaks 21.1 Ba–O (2.91 to 2.98 Å) and 10.6 Sc–O (2.09 to 2.10 Å) bonds per nm², for the two new faces together.", "The slab's atoms weren't shaken in DFT, so any distortion that orders the orbitals at the face may have been missed. In our tests with a U on six faces whose ions have a choice of orbitals, shaking lowered two surface energies, by 12 and 23%.", "The slab is bare and stoichiometric. A learned potential (PET-OMat) chose its cut and starting positions, from which r²SCAN relaxed it. A reconstruction may have been missed, and no other thickness was tried.", "The remaining notes are on the crystal's structure and ground state.", "Without a U, r²SCAN can turn an insulating oxide or halide with moments into a metal.", "r²SCAN can give a metal moments that are too large, or that the real one lacks, and can choose the wrong order."], "caution": "Some of these results are doubtful; see the notes after them.", "values": {"surface_energy_J_per_m2": 1.33, "work_function_eV": 3.34, "tensile_surface_stress_averaged_over_directions_N_per_m": -0.4, "outer_atoms_move_out_from_slab_middle_A": {"Sc": -0.28}, "moment_within_spheres_of_topmost_atoms_μB": {"Mn": {"least": 1.62, "greatest": 2.13}}, "their_moment_within_spheres_in_the_crystal_μB": {"Mn": 2.17}}, "structure": {"cell": {"a": 5.725, "c": 27.858}, "sites": [["Ba", "6c", 0, 0, 0.2144], ["Ba", "6c", 0, 0, 0.3708], ["Mn", "3a", 0, 0, 0], ["Mn", "6c", 0, 0, 0.0905], ["Sc", "3b", 0, 0, 0.5], ["O", "18h", 0.1466, 0.8534, 0.9567], ["O", "18h", 0.1585, 0.8415, 0.1244]], "relaxed_in": "r²SCAN", "starting_structure": "a guess, made by putting other elements into another crystal's structure, and relaxing or resizing it with learned potentials", "slab": {"atoms": 80, "thickness_A": 18.6, "surface_cell": {"a": 5.73, "b": 9.9, "gamma": 90.0}}}, "ground_state": {"method": "r²SCAN", "program": "dft", "energy_above_hull_meV_per_atom": 6, "magnetic_order": "antiferromagnetic"}, "notes_on_the_results": {"notes": ["In r²SCAN+U (U = 1.7 eV on Mn) the crystal is a metal. Here it's relaxed and cut without the U, which our slabs keep only for closed shells, or for magnets with a clear gap. The slab's d or f electrons may still have settled in other orbitals than the crystal's, which isn't checked directly.", "Another cut of this face gives 1.43 J/m², as the mean of its two sides.", "The remaining notes are on the crystal's structure and ground state.", "In its magnetic order, a distortion strains the crystal by up to 0.7% and shifts atoms by up to 0.02 Å, which is averaged out in the structure that is given.", "The ground state's Fermi level lies about 0.1 eV below a gap of about 2.1 eV, with 2 holes between them for every 40 atoms. A functional without exact exchange, or a high symmetry, can spread out a carrier that the real crystal traps."]}, "run_times": {"this_property": ["The learned potential PET-OMat, first guess at the structure, which DFT may not use (40 atoms): 12 s on 4 vCPUs (Intel Xeon).", "The learned potential PET-OMat, screening and relaxations of candidate slabs, 6 runs: from 10 s (at most 96 atoms) to 7.7 min (at most 166 atoms, 7 faces) on 16 vCPUs, summing to 16 min.", "r²SCAN relaxation in a fixed cell, 6 runs (spin-polarised, cell with vacuum): from 10 min (80 atoms, 28 k-points, 6 steps) to 39 min (120 atoms, 16 k-points, 10 steps) on 16 vCPUs (Intel Xeon), summing to 1.8 h.", "r²SCAN single point, 9 runs (spin-polarised): from 2.3 min (40 atoms, 420 k-points) to 21 min (120 atoms, 30 k-points, cell with vacuum) on 16 vCPUs (Intel Xeon), summing to 1.7 h.", "r²SCAN single point with band energies, 2 runs (120 atoms, 30 k-points, bands at 14 k-points, spin-polarised, cell with vacuum): 21 to 25 min each on 16 vCPUs (Intel Xeon).", "Together these used 73 vCPU-hours.", "These runs were for 6 cuts of its faces together."]}}